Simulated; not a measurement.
{"formula": "Sc3Au2Ga4", "space_group": "C2/m", "property": "Mössbauer parameters", "of": {"nucleus": "197Au"}, "method": {"name": "r²SCAN", "program": "dft", "known_error": "Those of linear gold(I) were 11 to 38% too small, and those of square-planar gold(III) up to 1.9 mm/s off, most of all where the measured one is near zero."}, "notes": ["Spin–orbit coupling is left out, which can move the gradients at and beside Au. In our tests it moved some heavy elements' by next to nothing, and Bi's in Bi₂Se₃ by over half.", "The line was fitted to shifts from −1.47 to +2.45 mm/s, so one outside that range may be further off."], "values": {"sites": {"Au": {"isomer_shift_mm_per_s": null, "quadrupole_splitting_mm_per_s": 3.65, "Vzz_1e21_V_per_m2": 34.2, "asymmetry": 0.17, "Vzz_axis": "at 87° to its shortest bond (to Ga)"}}}, "structure": {"cell": {"a": 10.125, "b": 4.373, "c": 8.155, "beta": 115.04}, "sites": [["Sc", "2a", 0, 0, 0], ["Sc", "4i", 0.3287, 0, 0.342], ["Au", "4i", 0.3936, 0, 0.7267], ["Ga", "4i", 0.0284, 0, 0.3652], ["Ga", "4i", 0.2543, 0, 0.9227]], "relaxed_in": "r²SCAN", "starting_structure": "a calculated one from the Alexandria database"}, "ground_state": {"method": "r²SCAN", "program": "dft", "energy_above_hull_meV_per_atom": 16, "magnetic_order": "none"}, "notes_on_the_results": {"notes": ["The parameters are for atoms at rest. Velocities are for the γ ray of 77.3 keV. The splitting has the sign of eQVzz, for the ground level's tabulated quadrupole moment Q of +547 mb (Stone, IAEA, INDC(NDS)-0833, 2021).", "At Au the isomer shift comes out as +4.48 mm/s.", "By Löwdin's projections in the DFT code, Au's d orbitals hold 9.55 electrons, and dxy + dx²−y² − (dxz + dyz)/2 − dz² is −0.08, with z along the axis of Vzz. These counts move charge from anions to cations, so they compare only between sites with like neighbours, and to about 0.03 electron. A positive imbalance makes Vzz more positive, but uneven p orbitals, which aren't counted, often outweigh it.", "The isomer shift is against a source in Pt, from the density at the nucleus by a straight line that is fitted to the measured shifts of 12 sites. It misses those by nearly a fifth of their range, so the shift isn't given as a value."]}, "run_times": {"this_property": ["r²SCAN single point with electric field gradients (9 atoms, 2,673 k-points): 42 s on 16 vCPUs (Intel Xeon).", "r²SCAN single point with electric field gradients on a coarser k-mesh as a check (9 atoms, 1,344 k-points): 95 s on 4 vCPUs (Intel Xeon).", "r²SCAN single point (9 atoms, 576 k-points): 18 s on 16 vCPUs (AMD EPYC).", "Together these used 22 vCPU-minutes."]}}